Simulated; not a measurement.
{"formula": "BaAg5Al2", "space_group": "Immm", "property": "electric field gradients and quadrupole couplings", "method": {"name": "r²SCAN", "program": "dft", "known_error": "In our tests on 74 crystals, 83 quadrupole couplings of various elements lay typically 10% from the measured ones, and within 25% four times in five, though small ones can be far off."}, "notes": ["The gradients are for atoms at rest. Vzz is the tensor's principal value of largest size. A coupling is the size of eQVzz/h, for the isotope's tabulated quadrupole moment Q (Stone, IAEA, INDC(NDS)-0833, 2021). A site's number counts its element's sites in the structure's order."], "caution": "Some of these results are doubtful; see the notes after them.", "structure": {"cell": {"a": 4.312, "b": 7.48, "c": 10.742}, "sites": [["Ba", "2a", 0, 0, 0], ["Ag", "2d", 0.5, 0, 0.5], ["Ag", "8l", 0, 0.1862, 0.3495], ["Al", "4j", 0.5, 0, 0.258]], "relaxed_in": "r²SCAN", "starting_structure": "a calculated one from the Alexandria database"}, "values": {"sites": {"Ba": {"Vzz_1e21_V_per_m2": 4.58, "asymmetry": 0.93, "isotope": "137Ba", "quadrupole_coupling_size_MHz": 26.1, "highest_NQR_line_MHz": 14.9}, "Ag1": {"Vzz_1e21_V_per_m2": 7.6, "asymmetry": 0.98}, "Ag2": {"Vzz_1e21_V_per_m2": -6.33, "asymmetry": 0.3}, "Al": {"Vzz_1e21_V_per_m2": -1.99, "asymmetry": 0.71, "Vzz_axis": "along c (towards a neighbouring Ag)", "isotope": "27Al", "quadrupole_coupling_size_MHz": 7.05, "highest_NQR_line_MHz": 1.95}}}, "ground_state": {"method": "r²SCAN", "program": "dft", "energy_above_hull_meV_per_atom": 111, "magnetic_order": "none"}, "notes_on_the_results": {"notes": ["By Löwdin's projections, Al's p orbital along the axis of Vzz holds 0.99 electrons, and the two across it 0.82 each on average. These counts move charge from anions to cations, so they compare only between sites with like neighbours, and to about 0.03 electron. In our tests an imbalance of under 0.2 electron followed the gradient poorly.", "At Ba, Ag1 and Ag2, a coarser mesh of k-points may change the gradient by up to a quarter, or by 0.04 × 10²¹ V/m² where it is small.", "Where the asymmetry is near 1, Vzz's sign and axis say little."]}, "run_times": {"this_property": ["r²SCAN single point with electric field gradients, 2 runs (8 atoms): 9 s (1,080 k-points) and 18 s (2,304 k-points) on 16 vCPUs (AMD EPYC).", "r²SCAN single point (8 atoms, 540 k-points): 27 s on 4 vCPUs (AMD EPYC).", "Together these used 9.0 vCPU-minutes."]}}